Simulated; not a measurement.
{"material": "amorphous Si₇₈C₁₃N₉ at 2.483 g/cm³", "family": "covalent amorphous films", "design": {"base": "Si", "second": "C", "second_percent": 13, "third": "N", "third_percent": 9, "fourth": null, "fourth_percent": 0, "packing": 101}, "nominal_atomic_percent": {"C": 13.0, "N": 9.0, "Si": 78.0}, "method": "One cell of this glass, which learned potentials quenched from the melt and DFT then relaxed. One cell's values scatter about the glass's. Springs hindered gas molecules from forming while it was hot, and where there is Si they also hinder any O from bonding to C or H. The density is an input. So fast a quench leaves far more dangling bonds than a real film has, and the composition may really crystallise or unmix. VASP then calculated the cells in r²SCAN+rVV10 at one k-point, without spin. A learned potential proposes how the ions follow a strain or a field, and directions in which it slides are pinned. That can leave one cell's modulus a fifth too high. The moduli are Voigt's averages, an upper bound. Neighbours are counted within 0.4 Å of the sum of their covalent radii but not across four-membered rings, and their means are over the atoms other than hydrogen. The mean bond length averages each kind of bond's median, and leaves out bonds to hydrogen. The formation energy is from the elements' crystals and molecules, with no correction. The electrons' responses are plain r²SCAN's. The spectrum is of independent electrons on a finer mesh, with the empty bands raised by HSE06's shift. The index is at 633 nm, from ε∞ in a finite field, with that spectrum's dispersion.", "check_against_measurements": {"summary": "Against measurements on deposited films, at their measured densities, this method's mean error, and its root-mean-square error in a change, were: Young's modulus 15% high and 31% (9 cases, and 4 with no value); index 31% high and 76% (10 cases, and 7 with no value); dielectric constant κ 4% low and 23% (13 cases, and 1 with no value). Over amorphous materials of all sorts, they were 1% high and 2% for 50 bond lengths, and 1% high and 13% for 53 coordination numbers. The index did no better than predicting no change. No formation energy or thermal conductivity was compared.", "properties": {"Young's modulus": {"bar": "missed, with an error in a change of 31%, against a bar of 22% and 143% for predicting no change", "least_change_taken_as_resolved": "37%"}, "dielectric constant κ": {"bar": "missed, with an error in a change of 23%, against a bar of 15% and 40% for predicting no change", "least_change_taken_as_resolved": "27%"}, "mean bond length": {"bar": "missed, with an error in a change of 2.7% among films, against a bar of 2% and 22% for predicting no change", "least_change_taken_as_resolved": "4%"}, "mean coordination number": {"bar": "missed, with an error in a change of 13% (15% among films), against a bar of 10% and 69% for predicting no change", "least_change_taken_as_resolved": "17%"}}, "failed": {"refractive index": "an error in a change of 76%, against a bar of 3.5% and 18% for predicting no change"}}, "atoms_in_the_cell": {"C": 13, "N": 10, "Si": 80}, "density_g_per_cm3": 2.483, "youngs_modulus_gpa": 136.564, "mean_coordination": 3.786, "mean_bond_length_angstrom": 2.153, "formation_energy_ev_per_atom": 0.088, "pressure_gpa": -1.743, "bulk_modulus_gpa": 83.011, "shear_modulus_gpa": 55.704, "failures": [], "structure_from_the_learned_potential": {"cubic_cell_side_angstrom": 11.936, "positions_angstrom": {"C": [[2.007, 2.413, 4.931], [2.778, 8.313, 4.909], [4.432, 10.066, 10.125], [7.07, 7.041, 2.747], [11.377, 0.892, 4.09], [0.614, 10.367, 5.231], [6.264, 8.932, 0.431], [4.485, 11.45, 0.788], [6.066, 4.077, 3.009], [5.927, 7.649, 5.541], [3.281, 8.578, 0.72], [4.995, 9.234, 3.07], [5.379, 5.983, 0.585]], "N": [[4.333, 6.348, 3.396], [1.53, 8.879, 10.271], [9.716, 10.668, 4.677], [11.644, 10.601, 2.276], [4.396, 7.553, 10.352], [1.381, 1.14, 2.088], [7.817, 9.998, 2.75], [2.395, 10.485, 2.738], [1.635, 11.217, 0.092], [11.614, 3.166, 3.008]], "Si": [[7.263, 6.619, 4.62], [10.413, 9.751, 7.722], [6.475, 4.403, 4.836], [3.874, 11.459, 5.515], [2.331, 10.108, 4.441], [4.849, 2.592, 2.957], [1.935, 2.121, 0.729], [7.69, 8.196, 11.403], [3.213, 3.722, 1.734], [11.523, 6.848, 5.262], [7.031, 5.888, 11.492], [6.142, 11.173, 5.326], [8.66, 9.415, 4.165], [4.877, 7.698, 0.222], [1.236, 11.367, 1.811], [5.673, 5.821, 2.408], [8.28, 1.728, 3.531], [2.819, 5.421, 3.41], [0.598, 10.197, 11.03], [0.279, 4.604, 2.228], [9.814, 7.912, 0.37], [0.141, 8.866, 6.322], [3.835, 9.979, 1.903], [6.686, 5.218, 9.237], [10.283, 4.002, 11.098], [1.619, 7.816, 1.43], [5.678, 0.716, 1.615], [0.798, 11.462, 6.876], [3.795, 1.82, 5.066], [5.214, 8.635, 9.092], [11.586, 9.271, 1.051], [0.54, 3.887, 11.886], [1.706, 5.953, 11.856], [9.785, 3.176, 6.86], [1.277, 1.807, 6.581], [7.31, 0.661, 6.724], [8.866, 6.66, 2.115], [0.838, 1.939, 3.556], [3.909, 5.015, 11.859], [2.104, 2.659, 8.582], [10.924, 5.24, 6.996], [6.97, 2.896, 9.857], [2.362, 6.456, 8.259], [9.171, 6.226, 8.496], [4.249, 2.62, 7.362], [3.911, 11.709, 9.413], [5.655, 10.52, 11.532], [1.512, 7.258, 3.845], [7.232, 1.912, 0.2], [11.43, 11.242, 9.184], [4.263, 5.844, 9.649], [5.934, 1.086, 8.678], [0.94, 7.206, 9.997], [10.559, 6.554, 10.434], [7.346, 11.511, 10.092], [6.559, 8.841, 2.287], [7.473, 3.315, 2.057], [11.282, 11.004, 3.983], [8.573, 8.355, 7.621], [3.062, 0.289, 11.629], [7.858, 2.672, 5.632], [7.1, 11.581, 3.176], [9.283, 2.721, 9.248], [9.523, 11.423, 6.296], [7.06, 9.096, 5.889], [4.499, 7.933, 4.221], [9.678, 1.713, 0.334], [9.63, 0.533, 10.191], [2.427, 8.383, 6.818], [1.27, 4.6, 7.401], [8.739, 4.774, 0.795], [4.667, 4.662, 6.329], [7.447, 9.255, 9.366], [10.412, 1.885, 2.766], [3.154, 8.898, 10.823], [10.967, 1.34, 5.903], [2.443, 4.222, 5.379], [5.274, 6.857, 7.145], [9.519, 7.232, 4.23], [2.922, 10.735, 7.506]]}}, "structure_relaxed_by_dft": {"cubic_cell_side_angstrom": 11.936, "positions_angstrom": {"C": [[1.958, 2.438, 4.878], [2.788, 8.305, 4.878], [4.463, 10.05, 10.14], [7.082, 7.054, 2.766], [11.368, 0.91, 4.084], [0.652, 10.372, 5.253], [6.281, 8.918, 0.446], [4.471, 11.446, 0.772], [6.092, 4.067, 3.017], [5.916, 7.687, 5.558], [3.29, 8.546, 0.744], [5.017, 9.266, 3.073], [5.432, 5.955, 0.59]], "N": [[4.373, 6.365, 3.394], [1.555, 8.88, 10.291], [9.731, 10.678, 4.688], [11.661, 10.599, 2.293], [4.432, 7.546, 10.373], [1.356, 1.151, 2.053], [7.852, 9.996, 2.734], [2.403, 10.491, 2.732], [1.647, 11.217, 0.089], [11.482, 3.136, 2.848]], "Si": [[7.251, 6.621, 4.651], [10.456, 9.792, 7.722], [6.447, 4.413, 4.861], [3.888, 11.486, 5.507], [2.357, 10.114, 4.435], [4.861, 2.568, 2.987], [1.936, 2.15, 0.718], [7.727, 8.188, 11.434], [3.263, 3.701, 1.747], [11.528, 6.874, 5.251], [7.126, 5.869, 11.569], [6.143, 11.206, 5.301], [8.667, 9.429, 4.174], [4.895, 7.674, 0.263], [1.246, 11.38, 1.81], [5.708, 5.814, 2.42], [8.22, 1.68, 3.57], [2.893, 5.418, 3.415], [0.607, 10.197, 11.035], [11.459, 4.582, 1.893], [9.825, 7.94, 0.435], [0.17, 8.862, 6.332], [3.842, 9.975, 1.899], [6.773, 5.168, 9.344], [10.396, 4.276, 10.888], [1.602, 7.801, 1.436], [5.636, 0.702, 1.643], [0.95, 11.457, 6.897], [3.758, 1.843, 5.05], [5.274, 8.635, 9.154], [11.605, 9.281, 1.074], [0.588, 3.871, 11.756], [1.756, 5.913, 11.88], [9.714, 3.23, 6.835], [1.18, 1.773, 6.52], [7.318, 0.635, 6.739], [8.868, 6.656, 2.145], [0.783, 1.988, 3.482], [3.972, 4.962, 11.844], [2.036, 2.668, 8.489], [10.894, 5.273, 6.974], [6.962, 2.845, 9.918], [2.383, 6.434, 8.258], [9.136, 6.338, 8.447], [4.229, 2.629, 7.357], [3.956, 11.701, 9.421], [5.675, 10.505, 11.563], [1.524, 7.235, 3.811], [7.175, 1.877, 0.246], [11.487, 11.259, 9.184], [4.338, 5.869, 9.631], [5.924, 1.087, 8.668], [1.0, 7.2, 10.027], [10.572, 6.645, 10.388], [7.384, 11.537, 10.167], [6.579, 8.846, 2.297], [7.514, 3.288, 2.062], [11.308, 11.016, 4.013], [8.57, 8.47, 7.599], [3.065, 0.295, 11.622], [7.796, 2.681, 5.653], [7.081, 11.562, 3.137], [9.285, 2.768, 9.268], [9.555, 11.462, 6.305], [7.052, 9.151, 5.871], [4.521, 7.954, 4.199], [9.377, 0.94, 0.58], [9.689, 0.596, 10.198], [2.496, 8.361, 6.802], [1.256, 4.632, 7.38], [8.922, 4.712, 0.897], [4.622, 4.686, 6.346], [7.499, 9.279, 9.411], [10.327, 1.773, 2.772], [3.179, 8.896, 10.854], [10.908, 1.424, 5.89], [2.412, 4.235, 5.364], [5.069, 7.015, 7.103], [9.515, 7.232, 4.248], [3.028, 10.688, 7.51]]}}, "run_times": ["melt and quenches on learned NEPs in LAMMPS, and an anneal on PET-MAD-S 1.6, 6 runs (97 to 103 atoms): 2,913 to 3,531 s each on 4 vCPUs (AMD EPYC, Intel Xeon).", "r²SCAN+rVV10 relaxation in VASP, 6 runs (97 to 103 atoms): 449 to 983 s each on 16 vCPUs (AMD EPYC).", "r²SCAN response to a field in VASP, 2 runs (97 to 103 atoms): 754 to 913 s each on 16 vCPUs (Intel Xeon).", "r²SCAN+rVV10 force constants in VASP, 2 runs (97 to 103 atoms): 508 to 1,017 s each on 16 vCPUs (AMD EPYC).", "r²SCAN+rVV10 elastic constants in VASP, 6 runs (97 to 103 atoms): 752 to 1,444 s each on 16 vCPUs (AMD EPYC, Intel Xeon).", "HSE06 levels in VASP, 4 runs (97 to 103 atoms): 49 to 133 s each on 16 vCPUs (AMD EPYC).", "r²SCAN optical spectrum in VASP, 4 runs (97 to 103 atoms): 432 to 675 s each on 16 vCPUs (AMD EPYC, Intel Xeon).", "r²SCAN response to a field in VASP, with no result, 2 runs: 70 to 87 s each on 16 vCPUs (AMD EPYC, Intel Xeon)."]}